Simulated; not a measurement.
{"title": "The residual resistivity of TaN (rock salt) with Cl on sites of N, 5.8 for each 100 of all its sites, which is 12% of its N sites", "composition, at.%": {"Ta": 50.0, "N": 44.2, "Cl": 5.8}, "the perfect crystal": "TaN (rock salt), Fm-3m (225)", "series": ["The residual resistivity of TaN (rock salt) with Cl on sites of N", "The residual resistivity of TaN (rock salt) with defects, about 6 for each 100 of all the crystal's sites", "The residual resistivity of nitrides with Cl on sites of N, about 6 for each 100 of all the crystal's sites"], "method": "The Kubo–Greenwood formula, summed by our own script on the levels and velocities of plane-wave PAW DFT in VASP 6.6.1, in r²SCAN, PBEsol and LDA, all on structures that PBEsol relaxed at 520 eV on 2×2×2 k-points. Each method has one self-consistent run on each cell, on 8 other inequivalent k-points, at 400 eV, with a Gaussian smearing of 0.1 eV and the PBE PAW datasets N, Cl and Ta. The runs have no spin, and no moments were tried. A periodic cell conducts perfectly by itself, so each one's conductivity, as a mean over directions, was summed with an added scattering rate η of 0.1 to 0.5 eV (a Lorentzian's half width), and fitted to 1/(ρ + aη) + cη. The result is the cells' mean ρ, and the extrapolation is our own. The atoms are at rest, so it leaves out phonons, as well as grain boundaries, surfaces, spin–orbit coupling and localisation beyond the cell.", "structures found by": "Three supercells of different shapes each had 104 Ta and 104 N sites. In each, 12 random N atoms were replaced by Cl. Each cell was shaken and relaxed on the learned potential PET-MAD, and PBEsol then relaxed its atoms and its cell. The disorder is frozen in, and wasn't annealed. We didn't calculate whether the crystal would hold so much, or would hold it in this form, so a real film may instead have other defects, clusters or a second phase.", "our tests": "We compared about 680 of our results with about 3 defects for each 100 sites, in PBEsol, with the dilute limit by another method and program, which they needn't match exactly. In hosts with ample carriers, about 530 defects with no spin gave a median of 0.99 times that limit, with four fifths between 0.78 and 1.22 times, and all between 0.3 and 2.5. Another 70 weak scatterers, whose limit is under 5 µΩ·cm, gave 0.8 to 2.3 times, and 34 that were run with spin 0.2 to 1.9. In semimetals and other hosts with few carriers, 46 gave 0.1 to 3.3 times. That leaves out the cases that we call unresolved and ten whose guests lay in another place, and no larger amount was compared. The functionals share these errors, so their spread is no bound on them.", "lab check": "This method narrowly passed its lab check on crystals. r²SCAN (or PBEsol, for three with moments) was off by a factor of 1.32 on average, where our limit for passing is 1.35, against the measured residual resistivities of 21 crystals with 2 to 26% of vacancies or solutes. It gave 0.6 to 1.3 times the measured value, but 3.5 times for one nitride whose perfect crystal is unstable. It put in the right order all ten pairs that differ only in amount, and whose measured values differ by over 20%. None had interstitials or exchanged atoms, and none was of NiAl, TiN, Ru, Mo, Rh or Ir.", "doubts": ["Some of these results are doubtful; see the notes after them."], "results": {"r²SCAN": {"the residual resistivity, in µΩ·cm": 211, "the same from each cell alone, µΩ·cm": [227, 220, 185], "the same from η of 0.2 to 0.6 eV, µΩ·cm": 206, "the same for the perfect crystal, which should give zero, µΩ·cm": 15.5, "states at the Fermi level, per eV and atom": 0.28, "the perfect crystal's states there": 0.33}, "PBEsol": {"the residual resistivity, in µΩ·cm": 190, "the same from each cell alone, µΩ·cm": [207, 195, 169], "the same from η of 0.2 to 0.6 eV, µΩ·cm": 186, "the same for the perfect crystal, which should give zero, µΩ·cm": 13.6, "states at the Fermi level, per eV and atom": 0.31, "the perfect crystal's states there": 0.34}, "LDA": {"the residual resistivity, in µΩ·cm": 189, "the same from each cell alone, µΩ·cm": [206, 194, 168], "the same from η of 0.2 to 0.6 eV, µΩ·cm": 185, "the same for the perfect crystal, which should give zero, µΩ·cm": 13.5, "states at the Fermi level, per eV and atom": 0.31, "the perfect crystal's states there": 0.34}}, "the methods' range, as % of their mean": 11, "the resistivity over the number of defects for each 100 of all the sites, µΩ·cm": {"r²SCAN": 37, "PBEsol": 33, "LDA": 33}, "each element's rough share of the states at the Fermi level within the atoms' spheres, in r²SCAN, %": {"Ta": 88, "N": 11, "Cl": 1}, "the relaxed cells, in PBEsol": {"density, g/cm³": 14.2, "the perfect crystal's density, g/cm³": 15.4, "swelling over the perfect crystal with as many sites, % by volume (unsure by 0.5 points or more)": 10.2, "the largest principal strain of any cell against the perfect crystal, at equal volumes, % (unsure by up to 2 points)": 11.0, "rms move of the atoms from their sites, Å": 0.44, "shortest and typical distance from an atom of the first element to the nearest of the second, Å": {"Cl–Cl": [2.73, 2.95], "Cl–N": [2.59, 2.8], "Cl–Ta": [2.35, 2.47], "N–N": [2.52, 2.86], "N–Ta": [1.91, 2.13], "Ta–Ta": [2.56, 2.79]}}, "the first cell": {"vectors, Å": [[10.807, 6.411, 0.009], [-6.523, 8.606, -7.641], [-4.29, 6.366, 12.569]], "atoms, Å": [["N", -2.2, 4.21, 0.43], ["N", -4.3, 10.72, -4.82], ["N", 6.62, 6.28, 2.96], ["N", 8.65, 8.39, 2.74], ["N", -0.07, 4.25, 1.97], ["N", 2.37, 10.4, -3.06], ["N", 4.37, 12.74, -2.37], ["N", -4.01, 8.49, -2.54], ["N", 0.01, 6.41, 0.12], ["N", 2.19, 8.48, 0.33], ["N", 4.3, 10.65, 0.4], ["N", -4.34, 6.44, 0.1], ["N", 2.15, 6.36, 2.44], ["N", 4.18, 8.74, 2.56], ["N", 6.47, 10.68, 2.35], ["N", -2.23, 6.42, 2.13], ["N", -4.29, 12.83, -2.64], ["N", 4.09, 6.31, 4.88], ["N", 6.56, 8.59, 5.05], ["N", -2.16, 4.55, 5.39], ["N", -2.13, 10.68, -2.61], ["N", 0.1, 12.84, -2.62], ["N", -6.54, 10.69, -2.47], ["N", -2.19, 8.51, -0.06], ["N", 0.02, 10.75, 0.55], ["N", 2.15, 13.0, -0.1], ["N", 4.17, 14.95, -0.25], ["N", -4.22, 10.76, -0.44], ["N", -0.05, 8.49, 1.94], ["N", 2.06, 10.76, 2.48], ["N", 4.33, 13.05, 2.11], ["N", -4.43, 8.61, 1.93], ["N", -0.2, 6.51, 5.36], ["N", 2.21, 8.59, 4.95], ["N", 4.43, 10.72, 4.86], ["N", -4.24, 6.61, 4.61], ["N", 2.16, 6.43, 7.03], ["N", 4.38, 8.64, 7.02], ["N", 6.55, 10.85, 6.81], ["N", -2.17, 6.44, 7.6], ["N", -2.18, 12.86, -0.35], ["N", 0.04, 15.02, -0.41], ["N", 2.13, 17.16, -0.71], ["N", -6.6, 12.94, -0.4], ["N", -2.3, 10.82, 1.82], ["N", 1.91, 15.05, 2.39], ["N", -6.56, 10.94, 2.73], ["N", 0.05, 10.72, 4.97], ["N", 2.25, 12.92, 4.64], ["N", 4.21, 15.05, 4.25], ["N", -4.4, 10.66, 5.11], ["N", -0.06, 8.63, 7.26], ["N", 2.39, 10.67, 6.97], ["N", 4.5, 12.99, 6.63], ["N", -4.32, 8.61, 7.75], ["N", -6.44, 15.07, 2.08], ["N", 4.33, 10.64, 10.5], ["N", -4.2, 6.42, 10.83], ["N", -2.29, 14.89, 2.85], ["N", -0.14, 17.12, 2.83], ["N", -8.63, 12.94, 2.89], ["N", 0.05, 14.97, 5.13], ["N", 2.09, 17.07, 4.62], ["N", -6.6, 12.88, 5.01], ["N", -0.51, 12.69, 7.45], ["N", 2.22, 15.0, 7.34], ["N", -6.64, 10.68, 7.96], ["N", -2.08, 8.39, 10.25], ["N", -0.08, 10.44, 10.63], ["N", 4.23, 14.86, 9.8], ["N", -4.27, 10.71, 9.85], ["N", -2.08, 10.83, -7.05], ["N", 6.43, 4.24, 0.57], ["N", -4.29, 14.94, 5.23], ["N", -2.17, 17.09, 5.06], ["N", -0.02, 19.17, 4.46], ["N", -8.64, 15.0, 5.35], ["N", -4.39, 12.69, 7.58], ["N", -2.17, 14.92, 7.11], ["N", 0.09, 16.95, 7.31], ["N", -4.34, 6.36, -4.48], ["N", 2.35, 6.36, -2.1], ["N", 4.54, 8.43, -1.74], ["N", -2.07, 6.43, -2.36], ["N", 2.08, 4.1, 0.14], ["N", 4.23, 6.33, 0.56], ["N", 6.49, 8.5, 0.53], ["N", -2.12, 8.27, -4.3], ["N", 0.04, 10.66, -4.77], ["N", 2.43, 12.8, -4.33], ["N", -6.4, 8.57, -4.74], ["N", 0.47, 8.29, -3.05], ["Cl", -2.18, 12.79, -4.92], ["Cl", 2.19, 14.95, -2.59], ["Cl", -0.12, 12.97, 3.0], ["Cl", -2.35, 8.73, 5.52], ["Cl", -4.37, 17.17, 3.15], ["Cl", -4.37, 12.89, 3.03], ["Cl", -2.15, 12.63, 5.3], ["Cl", -2.32, 10.84, 7.5], ["Cl", 1.95, 12.46, 10.93], ["Cl", 8.61, 6.56, -0.04], ["Cl", -0.13, 2.0, 0.54], ["Cl", 6.27, 10.5, -3.15], ["Ta", 1.99, 14.43, 9.49], ["Ta", 4.43, 14.61, -7.11], ["Ta", 2.44, 2.08, 0.76], ["Ta", 4.25, 4.26, -0.04], ["Ta", 6.28, 6.36, 0.82], ["Ta", 8.34, 8.89, -0.71], ["Ta", -0.14, 8.46, -5.15], ["Ta", 2.28, 10.7, -5.17], ["Ta", 4.41, 12.72, -4.99], ["Ta", -2.02, 4.36, -2.54], ["Ta", 0.05, 6.42, -2.08], ["Ta", 2.34, 8.57, -1.92], ["Ta", 4.28, 10.6, -1.73], ["Ta", -0.11, 4.28, -0.21], ["Ta", 2.2, 6.28, 0.06], ["Ta", 4.35, 8.5, 0.27], ["Ta", 6.51, 10.65, 0.1], ["Ta", -0.03, 2.2, 3.03], ["Ta", 1.77, 4.27, 2.87], ["Ta", 4.35, 6.67, 2.75], ["Ta", 6.5, 8.51, 2.72], ["Ta", -4.22, 8.46, -4.94], ["Ta", -2.11, 10.29, -4.86], ["Ta", 0.46, 12.79, -4.99], ["Ta", 2.3, 14.81, -5.18], ["Ta", -4.26, 6.4, -2.18], ["Ta", -1.84, 8.53, -2.28], ["Ta", 0.2, 10.52, -2.58], ["Ta", 2.26, 12.35, -2.25], ["Ta", -6.15, 8.49, -2.38], ["Ta", -2.2, 6.29, -0.14], ["Ta", 0.08, 8.63, -0.14], ["Ta", 2.08, 10.69, 0.2], ["Ta", 4.31, 12.77, -0.11], ["Ta", -2.11, 4.23, 2.55], ["Ta", -0.07, 6.42, 2.41], ["Ta", 1.97, 8.53, 2.68], ["Ta", 4.29, 10.87, 2.6], ["Ta", -0.06, 4.42, 5.01], ["Ta", 1.95, 6.44, 4.72], ["Ta", 4.42, 8.56, 4.76], ["Ta", 6.6, 10.87, 4.62], ["Ta", -4.37, 10.6, -2.64], ["Ta", -2.05, 12.8, -2.35], ["Ta", -0.31, 15.02, -2.59], ["Ta", 8.65, 8.95, 4.84], ["Ta", -4.41, 8.6, -0.29], ["Ta", -1.93, 10.66, -0.34], ["Ta", 0.06, 12.69, -0.41], ["Ta", 2.11, 15.22, 0.22], ["Ta", -4.41, 6.44, 2.33], ["Ta", -2.16, 8.61, 2.19], ["Ta", -0.1, 10.46, 2.74], ["Ta", 2.29, 12.92, 2.18], ["Ta", 4.16, 15.26, 2.05], ["Ta", -2.1, 6.43, 4.29], ["Ta", 0.08, 8.55, 4.85], ["Ta", 2.21, 10.76, 4.68], ["Ta", 4.39, 12.9, 4.45], ["Ta", -2.25, 4.31, 7.52], ["Ta", 0.03, 6.49, 7.47], ["Ta", 2.21, 8.57, 7.3], ["Ta", 4.51, 10.82, 7.15], ["Ta", -6.6, 10.75, -0.31], ["Ta", -4.44, 12.9, -0.34], ["Ta", -2.18, 15.12, -0.5], ["Ta", 0.05, 17.31, -0.34], ["Ta", -4.64, 10.79, 1.72], ["Ta", -2.27, 13.1, 1.63], ["Ta", -0.29, 15.26, 1.74], ["Ta", 2.03, 17.24, 2.34], ["Ta", -4.44, 8.71, 4.09], ["Ta", -2.75, 10.83, 3.79], ["Ta", 0.27, 12.84, 5.42], ["Ta", 2.2, 15.0, 5.15], ["Ta", -4.36, 6.43, 7.61], ["Ta", -2.2, 8.46, 7.96], ["Ta", 0.34, 10.71, 7.15], ["Ta", 2.44, 12.83, 7.2], ["Ta", 4.35, 14.9, 7.71], ["Ta", -2.24, 6.33, 9.79], ["Ta", 0.02, 8.69, 9.44], ["Ta", 2.61, 10.72, 9.18], ["Ta", 4.62, 12.73, 9.67], ["Ta", -6.72, 12.89, 1.76], ["Ta", -4.15, 15.15, 1.62], ["Ta", -1.98, 17.38, 1.56], ["Ta", -0.01, 19.29, 2.37], ["Ta", -6.55, 10.66, 4.93], ["Ta", -4.61, 12.85, 5.42], ["Ta", -2.11, 15.13, 4.96], ["Ta", -0.01, 17.14, 5.06], ["Ta", -4.72, 10.63, 7.18], ["Ta", -2.34, 13.23, 8.4], ["Ta", 0.03, 14.75, 7.37], ["Ta", 2.17, 17.13, 7.01], ["Ta", -4.27, 8.43, 9.91], ["Ta", -2.25, 10.49, 10.52], ["Ta", 0.05, 12.32, 9.41], ["Ta", -8.67, 12.81, 5.03], ["Ta", -6.51, 14.98, 5.33], ["Ta", -4.3, 17.05, 5.61], ["Ta", -2.1, 19.08, 5.13], ["Ta", -6.6, 12.76, 7.31]]}, "notes_on_the_results": {"doubts": ["Even with no defects, the shaken crystal's atoms ended 0.14 Å (rms) from the sites that another functional gave, so the host is unstable, or its structure depends on the functional. Its own distortion is in these values and in the perfect crystal's.", "In a test in PBEsol, a small cell of this perfect crystal distorted by itself, so part of the value may come from the host's own distortion. ", "In the relaxation up to 20% of a cell's atoms on sites moved by over 0.6 Å, so the lattice has partly rebuilt itself, and the name says only how it began.", "A cell changed its shape by 11%, which a film's surroundings might not allow."]}, "run_times": ["relaxations with the learned potential PET-MAD, and not DFT, 4 runs (208 atoms): 118 to 189 s each on 4 vCPUs (AMD EPYC, Intel Xeon).", "PBEsol relaxation, in VASP, 10 runs (208 atoms): 1,986 to 6,108 s each on 32 vCPUs (AMD EPYC, Intel Xeon).", "r²SCAN single point with optical matrix elements, in VASP, 6 runs (208 atoms): 1,016 to 2,744 s each on 32 vCPUs (AMD EPYC, Intel Xeon).", "PBEsol single point with optical matrix elements, in VASP, 6 runs (208 atoms): 845 to 1,975 s each on 32 vCPUs (AMD EPYC, Intel Xeon).", "LDA single point with optical matrix elements, in VASP, 6 runs (208 atoms): 778 to 1,398 s each on 32 vCPUs (AMD EPYC, Intel Xeon)."]}